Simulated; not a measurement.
{"formula": "GdScO3", "space_group": "R-3c", "property": "electric field gradients and quadrupole couplings", "method": {"name": "r²SCAN", "program": "dft", "known_error": "In our tests on 74 crystals, none a known magnet or with a U, 83 quadrupole couplings lay typically 10% from the measured ones, but small ones can be far off, and in four salts with nearly degenerate d orbitals Fe's Mössbauer splittings were mostly 1.6 to 3 times too large."}, "notes": ["The gradients are for atoms at rest. Vzz is the tensor's principal value of largest size. A coupling is the size of eQVzz/h, for the isotope's tabulated quadrupole moment Q (Stone, IAEA, INDC(NDS)-0833, 2021).", "Spin–orbit coupling is left out, which can move the gradients at and beside Gd. In our tests it moved some heavy elements' by next to nothing, and Bi's in Bi₂Se₃ by over half.", "The gradient at Gd is less sure than the known error says: in our tests on three metals, Gd's was 0.4 to 1.6 times the measured one.", "The gradients are those of the magnetic state, whose order, uneven filling of the orbitals or slight distortion can give a site a gradient or an asymmetry that the structure's symmetry forbids. Where it makes a site's atoms differ, the largest is given. An NQR line leaves out the hyperfine field of that order, which would split it.", "The remaining notes are on the crystal's structure and ground state.", "The gap in r²SCAN is typically 20 to 30% too narrow, by our tests.", "r²SCAN can choose the wrong magnetic order, or give one to a crystal that really has none."], "values": {"sites": {"Gd": {"Vzz_1e21_V_per_m2": 31.7, "asymmetry": 0.0, "isotope": "155Gd", "quadrupole_coupling_size_MHz": 972, "highest_NQR_line_MHz": 486}, "Sc": {"Vzz_1e21_V_per_m2": 1.93, "asymmetry": 0.0, "Vzz_axis": "along c", "isotope": "45Sc", "quadrupole_coupling_size_MHz": 10.2, "highest_NQR_line_MHz": 2.2}, "O": {"Vzz_1e21_V_per_m2": 2.9, "asymmetry": 0.35, "isotope": "17O", "quadrupole_coupling_size_MHz": 1.79, "highest_NQR_line_MHz": 0.526}}}, "structure": {"cell": {"a": 5.67, "c": 13.604}, "sites": [["Gd", "6a", 0, 0, 0.25], ["Sc", "6b", 0, 0, 0], ["O", "18e", 0.3932, 0, 0.25]], "relaxed_in": "r²SCAN", "starting_structure": "a calculated one from the Open Quantum Materials Database"}, "ground_state": {"method": "r²SCAN", "program": "dft", "energy_above_hull_meV_per_atom": 76, "magnetic_order": "antiferromagnetic"}, "notes_on_the_results": {"notes": ["The remaining notes are on the crystal's structure and ground state.", "The crystal lies 76 meV per atom above another structure of this formula, a measured one (COD 1539552) in space group Pnma."]}, "run_times": {"this_property": ["r²SCAN single point with electric field gradients (10 atoms, 7×7×7 k-mesh, spin-polarised): 45 s on 4 vCPUs (AMD EPYC)."]}}